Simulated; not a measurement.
{"series": "Core levels of the products of the adsorption of oxidants on bare cubic TaN(100), distorted", "what_changes": "the oxidant", "about": "These values are gathered from the members' own records, and the series may have further members that aren't given here. A pair of members is compared in the methods that have both. The methods disagree on it if two put it in opposite orders, each by more than any stated margin, and it's otherwise too close to tell if one is within that margin. Signs are counted likewise. A percentage is null where the mean size is within the margin. Agreement between methods doesn't show that they're right.", "quantities": [{"quantity": "O 1s binding energy from the Fermi level, in eV", "methods_and_checks": ["Plane-wave PAW DFT in VASP 6.6.1, as the difference of total energies with and without a core hole, corrected on a surface for the hole's periodic images. Each functional takes the same structure, which r²SCAN+rVV10 in our DFT code relaxed, mostly from a learned potential's proposal. Each element's binding energies are tied to one measured line, so the functionals' agreement on their size shows little, and it's their changes between members that test them. The runs have a frozen core, and on our test molecules r²SCAN's 2p shifts of Al, Si, P and S were on average 6 to 7% larger than all-electron PySCF's, by up to 0.6 eV, and some metals' were off by as large a share or more. A small shift whose initial- and final-state parts nearly cancel can be off by a larger one. A member with unlike atoms of an element gives the sort that its note names. Unless the quantity names an element, that atom can be of another element from one member to the next, as the one that binds comes first. Outside metals each face has its own zero, its vacuum level, so a change of binding energy between faces includes that of their potentials, and spectra wouldn't show it as it stands. Members can differ in their site and coverage, and their own records have the known errors."], "members": [{"member": "H2O", "note": "1s of O in OH, bonded to H, and to Ta of the surface; its own record has a doubt; its sort is unchecked against measurements. Here the slab is probably too thin or too distorted, so Ta's lines may be off by 0.8 eV, which can be most of a shift, and others are less sure.", "r²SCAN": 531.55, "RPBE": 531.47, "PBEsol": 531.5}, {"member": "H2O2", "note": "1s of O in OH, bonded to H, and to Ta of the surface; its own record has a doubt; its sort is unchecked against measurements. Here the slab is probably too thin or too distorted, so Ta's lines may be off by 0.8 eV, which can be most of a shift, and others are less sure.", "r²SCAN": 530.99, "RPBE": 530.96, "PBEsol": 530.98}, {"member": "O2", "note": "1s of O, bonded to Ta of the surface; its own record has a doubt; its sort is unchecked against measurements. Here the slab is probably too thin or too distorted, so Ta's lines may be off by 0.8 eV, which can be most of a shift, and others are less sure.", "r²SCAN": 530.04, "RPBE": 530.01, "PBEsol": 530.11}, {"member": "O3", "note": "1s of O, bonded to 2 Ta of the surface; its own record has a doubt; its sort is unchecked against measurements. Here the slab is probably too thin or too distorted, so Ta's lines may be off by 0.8 eV, which can be most of a shift, and others are less sure.", "r²SCAN": 530.13, "RPBE": 530.13, "PBEsol": 530.26}, {"member": "N2O", "note": "1s of O, bonded to Ta of the surface; its own record has a doubt; its sort is unchecked against measurements. Here the slab is probably too thin or too distorted, so Ta's lines may be off by 0.8 eV, which can be most of a shift, and others are less sure.", "r²SCAN": 530.04, "RPBE": 529.99, "PBEsol": 530.1}], "agreement": {"margin": 0.1, "all methods": {"on_each_member's_sign": {"agree": 5, "disagree": 0}, "on_each_pair's_order": {"agree": 7, "disagree": 0, "too_close_to_tell": 3}}, "RPBE against r²SCAN": {"on_each_member's_sign": {"agree": 5, "disagree": 0}, "on_each_pair's_order": {"agree": 7, "disagree": 0, "too_close_to_tell": 3}, "mean_difference": -0.038, "mean_absolute_difference_as_percent_of_the_mean_size": 0.0, "mean_absolute_difference_in_changes_between_members_as_percent_of_their_mean_size": 4.5}, "PBEsol against r²SCAN": {"on_each_member's_sign": {"agree": 5, "disagree": 0}, "on_each_pair's_order": {"agree": 7, "disagree": 0, "too_close_to_tell": 3}, "mean_difference": 0.04, "mean_absolute_difference_as_percent_of_the_mean_size": 0.0, "mean_absolute_difference_in_changes_between_members_as_percent_of_their_mean_size": 11.1}}}, {"quantity": "shift of the named atom's line from the free molecule's, in eV", "methods_and_checks": ["Plane-wave PAW DFT in VASP 6.6.1, as the difference of total energies with and without a core hole, corrected on a surface for the hole's periodic images. Each functional takes the same structure, which r²SCAN+rVV10 in our DFT code relaxed, mostly from a learned potential's proposal. Each element's binding energies are tied to one measured line, so the functionals' agreement on their size shows little, and it's their changes between members that test them. The runs have a frozen core, and on our test molecules r²SCAN's 2p shifts of Al, Si, P and S were on average 6 to 7% larger than all-electron PySCF's, by up to 0.6 eV, and some metals' were off by as large a share or more. A small shift whose initial- and final-state parts nearly cancel can be off by a larger one. A member with unlike atoms of an element gives the sort that its note names. Unless the quantity names an element, that atom can be of another element from one member to the next, as the one that binds comes first. Outside metals each face has its own zero, its vacuum level, so a change of binding energy between faces includes that of their potentials, and spectra wouldn't show it as it stands. Members can differ in their site and coverage, and their own records have the known errors."], "members": [{"member": "H2O", "note": "1s of O in OH, bonded to H, and to Ta of the surface; counted from free H2O's O bonded to 2 H; its own record has a doubt; its sort is unchecked against measurements. Here the slab is probably too thin or too distorted, so Ta's lines may be off by 0.8 eV, which can be most of a shift, and others are less sure.", "r²SCAN": -5.07, "RPBE": -5.25, "PBEsol": -4.91}, {"member": "H2O2", "note": "1s of O in OH, bonded to H, and to Ta of the surface; counted from free H2O2's O bonded to H and O; its own record has a doubt; its sort is unchecked against measurements. Here the slab is probably too thin or too distorted, so Ta's lines may be off by 0.8 eV, which can be most of a shift, and others are less sure.", "r²SCAN": -6.61, "RPBE": -6.71, "PBEsol": -6.5}, {"member": "O3", "note": "1s of O, bonded to 2 Ta of the surface; counted from free O3's O bonded to O; its own record has a doubt; its sort is unchecked against measurements. Here the slab is probably too thin or too distorted, so Ta's lines may be off by 0.8 eV, which can be most of a shift, and others are less sure.", "r²SCAN": -8.34, "RPBE": -8.27, "PBEsol": -8.03}, {"member": "N2O", "note": "1s of O, bonded to Ta of the surface; counted from free N2O's O bonded to N; its own record has a doubt; its sort is unchecked against measurements. Here the slab is probably too thin or too distorted, so Ta's lines may be off by 0.8 eV, which can be most of a shift, and others are less sure.", "r²SCAN": -8.49, "RPBE": -8.47, "PBEsol": -8.23}], "agreement": {"margin": 0.1, "all methods": {"on_each_member's_sign": {"agree": 4, "disagree": 0}, "on_each_pair's_order": {"agree": 6, "disagree": 0}}, "RPBE against r²SCAN": {"on_each_member's_sign": {"agree": 4, "disagree": 0}, "on_each_pair's_order": {"agree": 6, "disagree": 0}, "mean_difference": -0.0475, "mean_absolute_difference_as_percent_of_the_mean_size": 1.3, "mean_absolute_difference_in_changes_between_members_as_percent_of_their_mean_size": 7.3}, "PBEsol against r²SCAN": {"on_each_member's_sign": {"agree": 4, "disagree": 0}, "on_each_pair's_order": {"agree": 6, "disagree": 0}, "mean_difference": 0.21, "mean_absolute_difference_as_percent_of_the_mean_size": 2.9, "mean_absolute_difference_in_changes_between_members_as_percent_of_their_mean_size": 5.8}}}, {"quantity": "shift from the substrate's own line, of a surface atom that the species has changed, in eV", "methods_and_checks": ["Plane-wave PAW DFT in VASP 6.6.1, as the difference of total energies with and without a core hole, corrected on a surface for the hole's periodic images. Each functional takes the same structure, which r²SCAN+rVV10 in our DFT code relaxed, mostly from a learned potential's proposal. Each element's binding energies are tied to one measured line, so the functionals' agreement on their size shows little, and it's their changes between members that test them. The runs have a frozen core, and on our test molecules r²SCAN's 2p shifts of Al, Si, P and S were on average 6 to 7% larger than all-electron PySCF's, by up to 0.6 eV, and some metals' were off by as large a share or more. A small shift whose initial- and final-state parts nearly cancel can be off by a larger one. A member with unlike atoms of an element gives the sort that its note names. Unless the quantity names an element, that atom can be of another element from one member to the next, as the one that binds comes first. Outside metals each face has its own zero, its vacuum level, so a change of binding energy between faces includes that of their potentials, and spectra wouldn't show it as it stands. Members can differ in their site and coverage, and their own records have the known errors."], "members": [{"member": "H2O", "note": "4f7/2 of surface Ta bonded to 5 N, and to O of the species; its own record has a doubt; its sort is unchecked against measurements. Here the slab is probably too thin or too distorted, so Ta's lines may be off by 0.8 eV, which can be most of a shift, and others are less sure.", "r²SCAN": 0.45, "RPBE": 0.36, "PBEsol": 0.34}, {"member": "H2O2", "note": "4f7/2 of surface Ta bonded to 5 N, and to O of the species; its own record has a doubt; its sort is unchecked against measurements. Here the slab is probably too thin or too distorted, so Ta's lines may be off by 0.8 eV, which can be most of a shift, and others are less sure.", "r²SCAN": 0.17, "RPBE": 0.09, "PBEsol": 0.07}, {"member": "O2", "note": "4f7/2 of surface Ta bonded to 5 N, and to O of the species; its own record has a doubt; its sort is unchecked against measurements. Here the slab is probably too thin or too distorted, so Ta's lines may be off by 0.8 eV, which can be most of a shift, and others are less sure.", "r²SCAN": 0.51, "RPBE": 0.39, "PBEsol": 0.35}, {"member": "O3", "note": "4f7/2 of surface Ta bonded to 4 N, and to O of the species; its own record has a doubt; its sort is unchecked against measurements. Here the slab is probably too thin or too distorted, so Ta's lines may be off by 0.8 eV, which can be most of a shift, and others are less sure.", "r²SCAN": 0.41, "RPBE": 0.26, "PBEsol": 0.21}, {"member": "N2O", "note": "4f7/2 of surface Ta bonded to 5 N, and to O of the species; its own record has a doubt; its sort is unchecked against measurements. Here the slab is probably too thin or too distorted, so Ta's lines may be off by 0.8 eV, which can be most of a shift, and others are less sure.", "r²SCAN": 0.65, "RPBE": 0.5, "PBEsol": 0.46}], "agreement": {"margin": 0.1, "all methods": {"on_each_member's_sign": {"agree": 4, "disagree": 0, "too_close_to_tell": 1}, "on_each_pair's_order": {"agree": 7, "disagree": 0, "too_close_to_tell": 3}}, "RPBE against r²SCAN": {"on_each_member's_sign": {"agree": 4, "disagree": 0, "too_close_to_tell": 1}, "on_each_pair's_order": {"agree": 7, "disagree": 0, "too_close_to_tell": 3}, "mean_difference": -0.118, "mean_absolute_difference_as_percent_of_the_mean_size": 26.9, "mean_absolute_difference_in_changes_between_members_as_percent_of_their_mean_size": 18.9}, "PBEsol against r²SCAN": {"on_each_member's_sign": {"agree": 4, "disagree": 0, "too_close_to_tell": 1}, "on_each_pair's_order": {"agree": 7, "disagree": 0, "too_close_to_tell": 3}, "mean_difference": -0.152, "mean_absolute_difference_as_percent_of_the_mean_size": 34.7, "mean_absolute_difference_in_changes_between_members_as_percent_of_their_mean_size": 26.4}}}]}